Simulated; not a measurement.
{"material": "Ta5Ga3", "space_group": "I4/mcm (140)", "method": "Plane-wave PAW DFT in our DFT code, on a perfect, fully ordered crystal, which may really be disordered, or stable only at another pressure or temperature. The main method, r²SCAN, relaxed it at 0 K within its space group, and searched its primitive cell for a lower electronic or magnetic state. Its Fermi surface is in r²SCAN, PBEsol, LAK (the meta-GGA of Lebeda, Aschebrock and Kümmel), HSE06 and r²SCAN with spin–orbit coupling, all from that structure and any moments, with no further search. Spin–orbit coupling is left out unless it's named. The interpolated bands were cut into sheets at a row of energies, for a thermal mean at 295 K, and Chambers's formula was summed over the electrons' semiclassical orbits on them, without magnetic breakdown. Except in any section on phonons, the scattering isn't calculated. Every state is assumed to have either the same mean free path λ or the same relaxation time, whose size then cancels from the weak-field Hall coefficient. In r²SCAN, PBEsol, LAK, HSE06 and r²SCAN with spin–orbit coupling the sheets are the program's coarser ones, since the run with the usual ones failed. The Hall tensors for assumed scattering in r²SCAN, PBEsol, LAK, HSE06 and r²SCAN with spin–orbit coupling, at 295 K, and any bands' parts of them, come instead from further runs, in which our own code summed the weak-field limit of Chambers's formula over the sheets' triangles, with no orbits. Those sheets were cut at the usual accuracy.", "definitions": "The Hall tensor R is that of E = (R B) × J, and is negative for electrons. Its mean is a third of its trace. The Hall density is 1/|eR|, from that mean, and counts the carriers only for a single round pocket. ρλ is the resistivity times an equal path, and its mean is that of the mean conductivity. The Hall mobility is the size of the mean R over the mean resistivity, so in an anisotropic metal it mixes directions. It's left out where the anisotropy is extreme, or puts it above the mobility for every choice of axes. The ballistic conductance is per area of the named plane. x lies along a, y in the plane of a and b, and z at right angles to both.", "tests": "Our tests, as shares of a Hall tensor's largest component (or of 0.5e-10 m³/C, if that is more), for assumed scattering: in the main method, finer meshes and sheets moved about 4,000 metals' tensors at 0 K by a median 0.3%, about one in 100 by over 10%, and the worst by 56%. Our own sum over the triangles stands in for the orbits where the usual sheets failed, where ρλ differs over tenfold between directions, or where the tensors at 0 and 295 K lie very far apart. In PBEsol, VASP with BoltzTraP2 repeated 131 cells of up to 8 atoms within a median 2.5% for equal paths and 5% for equal times, though a tenth were over about 20% off, and the worst 73%. The finer settings moved the mean transverse magnetoresistance at 100 T nm by a median 0.3% of itself and up to 20%, where it's over 0.001%. HSE06's k-mesh is twice as coarse as the others', and neither it nor the phonons' meshes were tested.", "lab_check": "Our Hall coefficients missed their lab check, which was fixed beforehand for equal paths. In 15 nonmagnetic compounds at room temperature, two of them silicides and none an aluminide, the main method's differed from the measured ones by a median 59%, with one sign wrong, and 5 of 14 elements' signs were wrong too. For equal times the compounds' differed by 57%, with no sign wrong. With the phonons' own scattering they differed by 39%, with no sign wrong, in the 14 that gave a value. Most of the measurements are of films or were read off figures, and three doubtful ones were left out. Other studies of three of our worst misses, which we looked for only afterwards, differ from those used by up to tenfold and lie nearer to ours, so these figures may overstate our errors up to twofold.", "series": ["The Ga–Ta system: Hall coefficients", "Crystals in I4/mcm with 2+8 Ta and 2+4 X in the primitive cell: Hall coefficients"], "doubts": ["Some of these results are doubtful; see the notes after them."], "with_the_phonons'_scattering": "Its phonons weren't calculated, so its stability is unchecked too.", "Hall_coefficient_at_295_K_for_assumed_scattering_1e-10_m3_C": {"r²SCAN": {"equal_mean_free_paths": {"field along a": 6.18, "field along c": 2.13, "mean": 4.83}, "equal_relaxation_times": {"field along a": 8.05, "field along c": 7.59, "mean": 7.9}}, "PBEsol": {"equal_mean_free_paths": {"field along a": 4.17, "field along c": 0.035, "mean": 2.79}, "equal_relaxation_times": {"field along a": 6.39, "field along c": 3.52, "mean": 5.44}}, "LAK": {"equal_mean_free_paths": {"field along a": 7.87, "field along c": 2.27, "mean": 6.0}, "equal_relaxation_times": {"field along a": 9.04, "field along c": 5.29, "mean": 7.79}}, "HSE06": {"equal_mean_free_paths": {"field along a": 7.71, "field along c": 3.78, "mean": 6.4}, "equal_relaxation_times": {"field along a": 8.98, "field along c": 9.04, "mean": 9.0}}, "r²SCAN with spin–orbit coupling": {"equal_mean_free_paths": {"field along a": 5.4, "field along c": 2.81, "mean": 4.54}, "equal_relaxation_times": {"field along a": 8.36, "field along c": 5.55, "mean": 7.42}}}, "its_mean_for_equal_paths": {"sign": "All 5 methods with a value have it positive, though they share that assumption.", "range_across_methods_1e-10_m3_C": 3.61, "as_percent_of_their_mean_size": 73.0}, "from_that_mean": {"r²SCAN": {"sign": "as of holes", "Hall_density_1e22_per_cm3": 1.29, "Hall_density_per_atom": 0.214, "Hall_mobility_for_each_nm_of_path_cm2_V_s": 2.21}, "PBEsol": {"sign": "as of holes", "Hall_density_1e22_per_cm3": 2.24, "Hall_density_per_atom": 0.371, "Hall_mobility_for_each_nm_of_path_cm2_V_s": 1.31}, "LAK": {"sign": "as of holes", "Hall_density_1e22_per_cm3": 1.04, "Hall_density_per_atom": 0.173, "Hall_mobility_for_each_nm_of_path_cm2_V_s": 2.73}, "HSE06": {"sign": "as of holes", "Hall_density_1e22_per_cm3": 0.976, "Hall_density_per_atom": 0.162, "Hall_mobility_for_each_nm_of_path_cm2_V_s": 2.87}, "r²SCAN with spin–orbit coupling": {"sign": "as of holes", "Hall_density_1e22_per_cm3": 1.38, "Hall_density_per_atom": 0.228, "Hall_mobility_for_each_nm_of_path_cm2_V_s": 1.84}}, "by_band_in_r²SCAN_for_equal_paths": {"about": "The bands near the Fermi level, upwards in energy, but for those with next to no part. Two that a screw axis sticks together on a face of the zone count as one.", "bands": [{"percent_of_the_conductivity": 14.5, "part_of_the_mean_Hall_coefficient_1e-10_m3_C": 2.58}, {"percent_of_the_conductivity": 41.5, "part_of_the_mean_Hall_coefficient_1e-10_m3_C": 5.93}, {"percent_of_the_conductivity": 42.2, "part_of_the_mean_Hall_coefficient_1e-10_m3_C": -2.42}, {"percent_of_the_conductivity": 1.5, "part_of_the_mean_Hall_coefficient_1e-10_m3_C": -0.935}, {"percent_of_the_conductivity": 0.4, "part_of_the_mean_Hall_coefficient_1e-10_m3_C": -0.329}]}, "magnetoresistance": {"about": "The rise of the resistivity in a field, in % and to no finer than 0.001, for equal paths. It depends only on the field times the path. A mean is over fields and currents along x, y and z. These values have no lab check.", "transverse_mean": {"r²SCAN": {"100 T nm": 4.0, "1000 T nm": 73.0}, "PBEsol": {"100 T nm": 3.8, "1000 T nm": 66.0}, "LAK": {"100 T nm": 4.0, "1000 T nm": 83.0}, "HSE06": {"100 T nm": 4.2, "1000 T nm": 80.0}, "r²SCAN with spin–orbit coupling": {"100 T nm": 2.6, "1000 T nm": 66.0}}, "longitudinal_mean": {"r²SCAN": {"100 T nm": 2.1, "1000 T nm": 31.0}, "PBEsol": {"100 T nm": 1.8, "1000 T nm": 26.0}, "LAK": {"100 T nm": 2.2, "1000 T nm": 34.0}, "HSE06": {"100 T nm": 2.3, "1000 T nm": 35.0}, "r²SCAN with spin–orbit coupling": {"100 T nm": 1.2, "1000 T nm": 25.0}}, "in_r²SCAN_at_100_T_nm": {"field along x": {"current along x": 2.7, "current along y": 5.4, "current along z": 2.3}, "field along y": {"current along x": 5.4, "current along y": 2.7, "current along z": 2.3}, "field along z": {"current along x": 4.3, "current along y": 4.3, "current along z": 0.94}}}, "Fermi_surface": {"r²SCAN": {"rho_lambda_1e-16_ohm_m2": {"along a": 32.1, "along c": 13.4, "mean": 21.9}, "mean_speed_1e5_m_s": 3.29, "ballistic_conductance_1e15_S_m2": {"(001)": 0.452, "(100)": 0.263, "(110)": 0.255, "(101)": 0.434, "(111)": 0.414}}, "PBEsol": {"rho_lambda_1e-16_ohm_m2": {"along a": 30.4, "along c": 13.3, "mean": 21.3}, "mean_speed_1e5_m_s": 3.12, "ballistic_conductance_1e15_S_m2": {"(001)": 0.456, "(100)": 0.273, "(110)": 0.267, "(101)": 0.44, "(111)": 0.421}}, "LAK": {"rho_lambda_1e-16_ohm_m2": {"along a": 31.4, "along c": 13.7, "mean": 22.0}, "mean_speed_1e5_m_s": 3.3, "ballistic_conductance_1e15_S_m2": {"(001)": 0.442, "(100)": 0.267, "(110)": 0.256, "(101)": 0.427, "(111)": 0.408}}, "HSE06": {"rho_lambda_1e-16_ohm_m2": {"along a": 33.8, "along c": 13.3, "mean": 22.3}, "mean_speed_1e5_m_s": 3.87, "ballistic_conductance_1e15_S_m2": {"(001)": 0.451, "(100)": 0.252, "(110)": 0.243, "(101)": 0.431, "(111)": 0.41}}, "r²SCAN with spin–orbit coupling": {"rho_lambda_1e-16_ohm_m2": {"along a": 37.8, "along c": 14.6, "mean": 24.7}, "mean_speed_1e5_m_s": 2.98, "ballistic_conductance_1e15_S_m2": {"(001)": 0.41, "(100)": 0.227, "(110)": 0.217, "(101)": 0.391, "(111)": 0.372}}}, "at_0_K": {"Hall_coefficient_1e-10_m3_C": {"r²SCAN": {"equal_mean_free_paths": {"field along a": 7.76, "field along c": 1.99, "mean": 5.84}, "equal_relaxation_times": {"field along a": 10.2, "field along c": 12.6, "mean": 11.0}}}, "largest_change_of_a_component_with_finer_meshes_and_sheets_in_r²SCAN": {"equal_mean_free_paths": {"1e-10_m3_C": 0.086, "percent_of_the_largest_component": 1.1}, "equal_relaxation_times": {"1e-10_m3_C": 0.087, "percent_of_the_largest_component": 0.7}}}, "copper_calculated_likewise": {"Hall_coefficient_at_295_K_1e-10_m3_C": {"with_the_phonons'_scattering": {"r²SCAN": -0.399, "PBEsol": -0.389, "RPBE": -0.477}, "equal_mean_free_paths": {"r²SCAN": -0.357, "PBEsol": -0.358, "LAK": -0.35, "HSE06": -0.375}, "equal_relaxation_times": {"r²SCAN": -0.452, "PBEsol": -0.453, "LAK": -0.444, "HSE06": -0.472}}, "transverse_magnetoresistance_at_100_T_nm_percent": {"r²SCAN": 0.027, "PBEsol": 0.027, "LAK": 0.027, "HSE06": 0.028}}, "structure_in_r²SCAN": {"conventional_cell": {"lengths_A": [10.2075, 10.2075, 5.0957], "angles_deg": [90.0, 90.0, 90.0]}, "primitive_vectors_A": [[-5.1038, 5.1038, 2.5479], [5.1038, -5.1038, 2.5479], [5.1038, 5.1038, -2.5479]], "fractional_sites": [["Ta", 0.75, 0.25, 0.5], ["Ta", 0.25, 0.75, 0.5], ["Ta", 0.2216, 0.0756, 0.2972], ["Ta", 0.7784, 0.9244, 0.7028], ["Ta", 0.0756, 0.7784, 0.854], ["Ta", 0.9244, 0.2216, 0.146], ["Ta", 0.7216, 0.4244, 0.146], ["Ta", 0.2784, 0.5756, 0.854], ["Ta", 0.5756, 0.7216, 0.2972], ["Ta", 0.4244, 0.2784, 0.7028], ["Ga", 0.25, 0.25, 0.0], ["Ga", 0.75, 0.75, 0.0], ["Ga", 0.6654, 0.1654, 0.8307], ["Ga", 0.3346, 0.8346, 0.1693], ["Ga", 0.1654, 0.3346, 0.5], ["Ga", 0.8346, 0.6654, 0.5]]}, "notes_on_the_results": {"doubts": ["In HSE06 the program warned of a possible lower state, with a gap or unpaired spins, though true metals can get that warning too. None was searched for.", "In r²SCAN its ρλ differs 2.4-fold between directions, so a polycrystal's Hall coefficient can lie far from this mean.", "In LAK the Hall tensor's terms change sharply with energy, which our row of energies may not resolve, so at 295 K it may be 10% off or more."]}, "run_times": ["relaxation of the crystal in our DFT code, with no result as it ran out of memory: 1,297 s on 32 vCPUs (AMD EPYC).", "r²SCAN relaxation of the crystal, with a search for lower electronic states, in our DFT code (16 atoms): 2,347 s on 60 vCPUs (Intel Xeon).", "r²SCAN Fermi sheets at 295 K, with their orbits in a magnetic field, in our DFT code, in which at least one calculation stopped for want of memory: 125 s on 16 vCPUs (AMD EPYC).", "r²SCAN Fermi sheets at 295 K, with their orbits in a magnetic field, in our DFT code (16 atoms): 211 s on 16 vCPUs (AMD EPYC 9755).", "r²SCAN Fermi sheets at 0 K, with their orbits in a magnetic field, in our DFT code, 2 runs (16 atoms): 146 to 274 s each on 16 vCPUs (Intel Xeon).", "PBEsol Fermi sheets at 295 K, with their orbits in a magnetic field, in our DFT code, in which at least one calculation stopped for want of memory: 288 s on 16 vCPUs (Intel Xeon).", "PBEsol Fermi sheets at 295 K, with their orbits in a magnetic field, in our DFT code (16 atoms): 76 s on 16 vCPUs (AMD EPYC).", "LAK Fermi sheets at 295 K, with their orbits in a magnetic field, in our DFT code, in which at least one calculation stopped for want of memory: 306 s on 16 vCPUs (Intel Xeon).", "LAK Fermi sheets at 295 K, with their orbits in a magnetic field, in our DFT code (16 atoms): 196 s on 16 vCPUs (Intel Xeon).", "HSE06 Fermi sheets at 295 K, with their orbits in a magnetic field, in our DFT code, in which at least one calculation stopped for want of memory: 260 s on 16 vCPUs (AMD EPYC).", "HSE06 Fermi sheets at 295 K, with their orbits in a magnetic field, in our DFT code (16 atoms): 184 s on 16 vCPUs (Intel Xeon).", "r²SCAN with spin–orbit coupling Fermi sheets at 295 K, with their orbits in a magnetic field, in our DFT code, in which at least one calculation stopped for want of memory: 1,699 s on 16 vCPUs (Intel Xeon).", "r²SCAN with spin–orbit coupling Fermi sheets at 295 K, with their orbits in a magnetic field, in our DFT code (16 atoms): 348 s on 16 vCPUs (Intel Xeon).", "r²SCAN Fermi sheets at 295 K, for the sum over their triangles, in our DFT code (16 atoms): 547 s on 16 vCPUs (Intel Xeon).", "PBEsol Fermi sheets at 295 K, for the sum over their triangles, in our DFT code, 2 runs (16 atoms): 92 to 493 s each on 16 vCPUs (AMD EPYC, Intel Xeon).", "LAK Fermi sheets at 295 K, for the sum over their triangles, in our DFT code, 2 runs (16 atoms): 146 to 942 s each on 16 vCPUs (AMD EPYC, Intel Xeon).", "HSE06 Fermi sheets at 295 K, for the sum over their triangles, in our DFT code, 2 runs (16 atoms): 234 to 1,060 s each on 16 vCPUs (AMD EPYC).", "r²SCAN with spin–orbit coupling Fermi sheets at 295 K, for the sum over their triangles, in our DFT code (16 atoms): 555 s on 16 vCPUs (Intel Xeon).", "r²SCAN with spin–orbit coupling Fermi sheets at 295 K, for the sum over their triangles, in our DFT code, in which at least one calculation stopped for want of memory: 183 s on 16 vCPUs (AMD EPYC).", "r²SCAN with spin–orbit coupling Fermi sheets at 295 K, for the sum over their triangles, in our DFT code (16 atoms): 687 s on 32 vCPUs (AMD EPYC)."]}